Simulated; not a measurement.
{"material": "amorphous Zn₇₄Al₁₈In₈ oxide", "family": "amorphous oxide semiconductors", "design": {"base": "Zn", "second": "In", "second_percent": 8, "third": "Al", "third_percent": 18, "fourth": null, "fourth_percent": 0}, "nominal_atomic_percent": {"Al": 8.45, "In": 3.76, "O": 53.05, "Zn": 34.74}, "method": "The learned potential PET-MAD-S 1.6 cooled 6 melts of about 99 atoms (starting temperature 2700 to 3300 K) at 60 to 210 K/ps, with its pressure corrected to DFT's, to 45% of their starting temperature, and then to 300 K in a few ps. r²SCAN+rVV10 then relaxed each glass's atoms and volume at 0 K. Springs kept the hot anions from pairing. So fast a quench leaves more disorder than a real glass has, and the composition may really crystallise or unmix. VASP then calculated the cells in r²SCAN+rVV10 at one k-point, without spin. A cell counts as relaxed if no force is over 0.15 eV/Å. A learned potential proposes how the ions follow a strain or a field, and directions in which it slides are pinned. That can leave one cell's modulus a fifth too high. The moduli are Voigt's averages, an upper bound. Neighbours are counted within 1.32 times the cation's usual distance to its three nearest anions, and their means are over the cations. The mean bond length averages each kind of bond's median. The formation energy is from the elements' crystals and molecules, whose runs had their own cutoff and k-meshes, with no correction. The electrons' responses are plain r²SCAN's. ε∞ is from our DFT code, by perturbation theory on a 3×3×3 mesh, with the cells as VASP had relaxed them. The ions' part of κ is VASP's, with Born charges from a finite field at one k-point. The spectrum is VASP's, of independent electrons on a 3×3×3 mesh, with the empty bands raised by HSE06's shift. Tauc's line is fitted where α is 30,000 to 200,000 per cm, and no gap is given where it ends well below the cells' lowest transitions. The index is at 633 nm, from our DFT code's ε∞, with that spectrum's dispersion.", "check_against_measurements": {"summary": "Against measurements on dense films and bulk glasses of oxides and oxynitrides, this method's mean error, and its root-mean-square error in a change, were: density 1% low and 5% (45 cases); Young's modulus 18% low and 21% (29 cases); index 1% high and 3% (34 cases); dielectric constant κ 3% low and 37% (76 cases); Tauc gap 13% low and 23% (31 cases, and 1 with no value). Over amorphous materials of all sorts, they were 1% high and 2% for 50 bond lengths, and 1% high and 13% for 53 coordination numbers. No formation energy or thermal conductivity was compared. Those cases had ε∞ from VASP's finite field at one k-point, so the index and κ with our DFT code's ε∞ haven't been compared with measurements.", "properties": {"density": {"bar": "met", "least_change_taken_as_resolved": "12%"}, "Young's modulus": {"bar": "missed, with an error in a change of 21% (23% among films), against a bar of 11% and 64% for predicting no change", "least_change_taken_as_resolved": "26%"}, "refractive index": {"bar": "missed, with an error in a change of 4.1% among films, against a bar of 3.5% and 19% for predicting no change", "least_change_taken_as_resolved": "7%"}, "dielectric constant κ": {"bar": "missed, with an error in a change of 37% (45% among films), against a bar of 15% and 90% for predicting no change", "least_change_taken_as_resolved": "57%"}, "mean bond length": {"bar": "missed, with an error in a change of 2.7% among films, against a bar of 2% and 22% for predicting no change", "least_change_taken_as_resolved": "4%"}, "mean coordination number": {"bar": "missed, with an error in a change of 13% (15% among films), against a bar of 10% and 69% for predicting no change", "least_change_taken_as_resolved": "17%"}}}, "density_g_per_cm3": {"mean": 5.115, "standard_error": 0.063, "cells": 6}, "youngs_modulus_gpa": {"mean": 97.09, "standard_error": 3.253, "cells": 6}, "refractive_index": {"mean": 1.998, "standard_error": 0.019, "cells": 4}, "static_dielectric_constant": {"mean": 11.122, "standard_error": 0.369, "cells": 4}, "mean_coordination": {"mean": 4.234, "standard_error": 0.036, "cells": 6}, "mean_bond_length_angstrom": {"mean": 1.964, "standard_error": 0.005, "cells": 6}, "formation_energy_ev_per_atom": {"mean": -1.903, "standard_error": 0.01, "cells": 6}, "reuss_lower_bound_on_youngs_modulus_gpa": 84.225, "neighbours": {"Al": {"O": {"number": 4.14, "median_distance_angstrom": 1.772}}, "In": {"O": {"number": 5.455, "median_distance_angstrom": 2.157}}, "O": {"Al": {"number": 0.659, "median_distance_angstrom": 1.772}, "In": {"number": 0.382, "median_distance_angstrom": 2.157}, "Zn": {"number": 2.707, "median_distance_angstrom": 1.983}}, "Zn": {"O": {"number": 4.126, "median_distance_angstrom": 1.983}}}, "notes_on_the_results": {"remarks": ["1 of the 6 melts showed Bragg peaks at first, and ended amorphous only when cooled again, faster.", "HSE06's highest filled and lowest empty levels at Γ, which may be a defect's, lie 2.59, 2.86, 2.84, 2.69 eV apart in the cells. It puts the six levels on each side of the gap 1.27 eV further apart, on average, than r²SCAN does.", "No Tauc gap is given, since the fitted line ends below the cells' lowest transitions.", "The cells' own indices are 2.024, 1.949, 1.990, 2.030, and those cells' mean density is 5.125 g/cm³."]}, "run_times": ["r²SCAN response to a field in our DFT code, 4 runs (98 to 100 atoms): 25 to 31 s each on one H100."]}